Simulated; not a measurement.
{"formula": "Cs3B6H12S4Br", "space_group": "P6_3mc", "property": "piezoelectric response", "method": {"name": "r²SCAN, from the Berry phases and stresses of strained cells, the Born charges and the vibrations at Γ, at 0 K", "program": "dft", "known_error": "In our tests of r²SCAN on three crystals like wurtzite, d₃₃ was 2 to 20% from the measured one, and a soft crystal's coefficients, or those whose electrons' and atoms' parts largely cancel, can be much further off."}, "notes": ["The H nuclei's zero-point motion is left out, and can change the response greatly where a hydrogen bond is short or a group of atoms turns easily.", "The coefficients are the independent ones of one domain, in Voigt's notation, with x along a and y in the plane of a and b. e is for a held strain, and d for a free crystal. Both change sign in the inverted crystal.", "The remaining notes are on the crystal's structure and ground state.", "The gap in r²SCAN is typically 20 to 30% too narrow, by our tests."], "values": {"largest_longitudinal_e_C_per_m2": 0.15, "largest_longitudinal_d_pC_per_N": 8.3, "largest_shear_d_pC_per_N": 9.9, "size_of_hydrostatic_d_pC_per_N": 1.2, "largest_longitudinal_g_mV_m_per_N": 172, "largest_thickness_coupling_k2_percent": 1.9, "largest_shear_thickness_coupling_k2_percent": 1.6, "largest_clamped_film_e31f_C_per_m2": 0.09, "largest_harvesting_figure_GPa": 0.15, "e_C_per_m2": {"e15": -0.04, "e31": -0.03, "e33": 0.15}, "d_pC_per_N": {"d15": -4.0, "d31": -3.5, "d33": 8.3}, "elastic_constants_GPa": {"C11": 22.8, "C12": 6.5, "C13": 8.6, "C33": 26.0, "C44": 8.9}}, "structure": {"cell": {"a": 10.479, "c": 8.735}, "sites": [["Cs", "6c", 0.159, 0.841, 0], ["B", "6c", 0.2349, 0.7651, 0.3727], ["B", "6c", 0.432, 0.568, 0.662], ["H", "6c", 0.4297, 0.5703, 0.8003], ["H", "6c", 0.4939, 0.5061, 0.6113], ["H", "12d", 0.1089, 0.4107, 0.329], ["S", "2b", "1/3", "2/3", 0.2904], ["S", "6c", 0.2311, 0.7689, 0.5925], ["Br", "2a", 0, 0, 0.2528]], "relaxed_in": "r²SCAN", "starting_structure": "a calculated one from the Materials Project"}, "ground_state": {"method": "r²SCAN", "program": "dft", "energy_above_hull_meV_per_atom": 0, "magnetic_order": "none"}, "notes_on_the_results": {"notes": ["The longitudinal e is largest in size along c, at +0.15 C/m². Of that, −0.15 comes from the electrons with the atoms held, and +0.30 from the atoms' shifts, to which the vibration at 79 cm⁻¹ (42% Cs, 27% Br and 20% S, by kinetic energy) gives +0.16.", "A plate's most nearly longitudinal thickness vibration has a coupling k² of up to 1.9%, with the plate's normal along c. Along it, the static permittivity with the cell held is 5.2, and the stiffness against stretching is 26 GPa. A shear thickness vibration's k² is up to 1.6%, with the normal along any direction 33° from c. Its motion is along (x, y, z) = (0.85, 0.00, −0.52) if the normal lies between x and z, with an e of 0.08 C/m² in size and a stiffness at zero field of 8.1 GPa. The static permittivity along that normal is 5.4.", "In a film that its substrate holds in the plane, the transverse coefficient e₃₁,f, which is the charge on its faces for a stretch in the plane, is up to 0.09 C/m² in size, with the film's normal along any direction 60° from c. With that normal, e₃₁,f is +0.09 C/m² for a stretch along (x, y, z) = (−0.50, 0.00, 0.87) if the normal lies between x and z, against −0.01 for one across that. Of the +0.09, −0.12 comes from the electrons with the atoms held, and +0.21 from the atoms' shifts. The harvesting figure e₃₁,f²/ε is up to 0.15 GPa, with the normal along any direction 60° from c, where the film's relative permittivity is 5.5.", "In size, the largest longitudinal d is 8.3 pC/N, along c. The largest voltage coefficient g of a plate with electrodes on its faces, which is d over the free crystal's permittivity, both along its normal, is 172 mV m/N, along c. The largest shear coefficient of any cut is 9.9 pC/N in size, with the field along any direction 33° from c, and the shear in a plane that contains the field. The hydrostatic coefficient, which is the polarisation that an equal pressure on all sides gives, is 1.2 pC/N in size. For a field along the polar axis, in whichever sense gives the larger result, the least of the three principal strain coefficients is −3.5 pC/N."]}, "run_times": {"this_property": ["r²SCAN DFPT Γ-point phonons, permittivity and Born charges with their ground state (52 atoms, 3×3×3 k-mesh, further k-points of its own for the field's response): 3.8 min on 16 vCPUs (Intel Xeon).", "r²SCAN single point with Berry-phase polarisation, 3 runs (52 atoms, 3×3×3 k-mesh): 35 to 37 s each on 4 vCPUs (Intel Xeon), summing to 1.8 min.", "r²SCAN single point with Berry-phase polarisation, 2 runs (52 atoms, 3×3×3 k-mesh): 11 to 15 s each on 16 vCPUs (AMD EPYC).", "Together these used 74 vCPU-minutes."]}}